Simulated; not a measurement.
{"formula": "Sr2LaRh4Sn3", "space_group": "P-4m2", "property": "electric field gradients and quadrupole couplings", "method": {"name": "r²SCAN", "program": "dft", "known_error": "In our tests on 74 crystals, 83 quadrupole couplings of various elements lay typically 10% from the measured ones, and within 25% four times in five, though small ones can be far off."}, "notes": ["The gradients are for atoms at rest. Vzz is the tensor's principal value of largest size. A coupling is the size of eQVzz/h, for the isotope's tabulated quadrupole moment Q (Stone, IAEA, INDC(NDS)-0833, 2021). A site's number counts its element's sites in the structure's order.", "Spin–orbit coupling is left out, which can move the gradients at and beside Sn. In our tests it moved some heavy elements' by next to nothing, and Bi's in Bi₂Se₃ by over half."], "caution": "Some of these results are doubtful; see the notes after them.", "structure": {"cell": {"a": 4.577, "c": 11.239}, "sites": [["Sr", "2g", 0, 0.5, 0.2733], ["La", "1a", 0, 0, 0], ["Rh", "1c", 0.5, 0.5, 0.5], ["Rh", "1d", 0, 0, 0.5], ["Rh", "2g", 0, 0.5, 0.8583], ["Sn", "1b", 0.5, 0.5, 0], ["Sn", "2g", 0, 0.5, 0.6199]], "relaxed_in": "r²SCAN", "starting_structure": "a calculated one from the Alexandria database"}, "values": {"sites": {"Sr": {"Vzz_1e21_V_per_m2": -1.99, "asymmetry": 0.69, "isotope": "87Sr", "quadrupole_coupling_size_MHz": 14.7, "highest_NQR_line_MHz": 2.35}, "La": {"Vzz_1e21_V_per_m2": 24.4, "asymmetry": 0.0, "Vzz_axis": "along c", "isotope": "139La", "quadrupole_coupling_size_MHz": 122, "highest_NQR_line_MHz": 26.1}, "Rh1": {"Vzz_1e21_V_per_m2": -0.8, "asymmetry": 0.0}, "Rh2": {"Vzz_1e21_V_per_m2": -1.3, "asymmetry": 0.0}, "Rh3": {"Vzz_1e21_V_per_m2": 17.0, "asymmetry": 0.06}, "Sn1": {"Vzz_1e21_V_per_m2": 1.52, "asymmetry": 0.0}, "Sn2": {"Vzz_1e21_V_per_m2": -5.93, "asymmetry": 0.07}}}, "ground_state": {"method": "r²SCAN", "program": "dft", "energy_above_hull_meV_per_atom": 36, "magnetic_order": "none"}, "notes_on_the_results": {"notes": ["At Sr, Rh1, Rh2, Rh3, Sn1 and Sn2, a coarser mesh of k-points may change the gradient by up to a quarter, or by 0.04 × 10²¹ V/m² where it is small."]}, "run_times": {"this_property": ["r²SCAN single point with electric field gradients (10 atoms, 1,620 k-points): 32 s on 16 vCPUs (AMD EPYC).", "r²SCAN single point with electric field gradients (10 atoms, 784 k-points): 60 s on 4 vCPUs (AMD EPYC).", "Together these used 13 vCPU-minutes."]}}